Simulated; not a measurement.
{"property": "XPS core-level shifts at a defect", "host": "zinc-blende GaAs", "formula": "GaAs", "space_group": "F-43m", "defect": "an interstitial As", "symbol": "As_i(-1)", "charge": -1, "series": ["Core-level shifts of the host's atoms around native defects in zinc-blende GaAs"], "method": "Every value is calculated by DFT, and not measured, in the plane-wave PAW program VASP 6.6.1. The cell has 216 sites, on a lattice from r²SCAN in our DFT code, with one mean-value k-point, a cutoff of 410 eV, a finer grid for the density than usual and the PAW files As_GW and Ga_GW. The Ga that gets a hole has Ga_d_GW instead, whose d shell is in the valence, both with the hole and without, but not in the relaxation or the table of atoms. The start is the lowest state of this charge in an earlier search of many sites, shapes and spins, in r²SCAN and HSE06. Its relaxation is in the meta-GGA r²SCAN, as a closed shell. That state's bonds, charges and core levels are used to choose at most three atoms, within 5.5 Å of the defect. On that structure, r²SCAN, the screened hybrid HSE06 and the GGA PBEsol give each one's binding energy as the difference of two total energies (ΔSCF), without and with a whole core hole. Its electron leaves the cell, the valence electrons relax, and the atoms and the other core electrons are held. The hole has no spin, and there is no spin–orbit coupling. Such an energy holds a constant of the PAW file, so only its shift is given, from a reference in the same supercell. Our own code aligns each cell with the perfect one by its far atoms' core levels, and takes out the potential of a charged defect's images, as Kumagai and Oba's point charges (Phys. Rev. B 89, 195205) in the crystal's calculated static permittivity. Bader charges are from critic2, with the smooth valence density summed in the whole density's basins, so they can differ from all-electron ones. The warm-ups start from neutral atoms' density, which in a charged cell draws a harmless warning from VASP's mixer (BRMIX).", "definitions": "A positive shift is to a higher binding energy. It's that between two peaks of one sample, with one Fermi level, in the limit of few defects. A defect that moves the Fermi level also moves all the peaks together, which isn't counted. A charged defect's own potential is counted, with no screening by free carriers or by a nearby defect of the other sign. The initial-state part is from the Kohn–Sham core level in the ground state, and the screening part is the rest, which is negative where the electrons screen the hole better than at the reference. The final state is the one that an SCF with a closed shell reached, and there are no satellites, widths or intensities. Few atoms lie beside a dilute defect, so a shift doesn't show that its peak could be seen. A small v is a vacancy.", "lab_check": "This method missed its lab check, whose mark was a mean miss of 25%. On 36 shifts of a host's atom with one or two known bonds changed, r²SCAN's mean miss was 0.63 eV, or 56% of the measured shifts' mean size (59% in HSE06 and 52% in PBEsol). Of the 34 that were measured at 0.3 eV or more, it gave 33 the right sign and 1 almost no shift, but it gave the smaller shift of Si–H in silicon the wrong sign. All are lines of O, C, Si, Ge or As, so no metal's line was checked, and none was measured at a lone defect in a bulk crystal. They are of the same bond at a surface, at an interface or in a film, where its strain, screening and charge differ. Our shift was too large in 13 of the 14 where our defect was charged (mostly O–H), and too small in 15 of the 22 where it was neutral. On 6 shifts between two forms of a guest, mostly in heavily doped or implanted samples, r²SCAN's mean miss was 2.55 eV (89%), with every sign right. Most of that miss is from two shifts in SiO₂ between forms of opposite charge, which it made about 2.5 times too large.", "known_error": "In our tests in r²SCAN, a cell about twice as large moved 35 shifts at 16 charged defects by a mean 0.02 eV (1.5% of their mean size) and at most 0.08, and 12 shifts at 6 neutral ones by a mean 0.04 eV (6%) and at most 0.15, at a deep defect in silicon. A cutoff of 600 eV with harder PAW files for the light elements moved 20 shifts by a mean 0.01 eV (0.7%). Like atoms' core levels in the perfect cells differ by up to 0.04 eV, and mostly by under 0.01, so a shift of under 0.1 eV means little. Searching 47 defects again, with three times the random moves, found a state that was over 0.1 eV lower at 5 of their 154 stable charges (3%), all in oxides.", "notes": ["With one k-point, atoms that should be alike beside a deep defect in silicon can differ in their places and shifts, and the most shifted of them is the one given. This host's narrow gap probably gives it the same error.", "This PAW file for As freezes the shallow 3d shell that holds the hole, which can put its shifts off, above all beside O or F. "], "lines": [{"line": "As 3d", "atom": "As2", "which": "part of the defect itself, on no site of As's own or sharing one", "neighbours_in_r²SCAN": "2 Ga at 2.34 to 2.38 Å and 1 As at 2.37 Å", "Bader_charge_in_r²SCAN_e": -0.49, "against": "the line of As in the perfect crystal", "shift_eV": {"r²SCAN": -1.19, "HSE06": -1.22, "PBEsol": -1.06}, "agreement_between_methods": "The three methods agree on the sign. They span 0.16 eV, or 14% of their mean size.", "parts_in_r²SCAN_eV": {"initial_state": -1.11, "screening": -0.08}, "alignment_and_images_included_in_r²SCAN_eV": -0.12, "reference_sites_in_r²SCAN": [{"neighbours": "4 Ga at 2.45 Å", "Bader_charge_e": -0.67}]}, {"line": "Ga 2p", "atom": "Ga3", "which": "of the Ga at and around the defect, the one with the largest initial-state shift, which is on or near a site of its own, 2.3 Å from the nearest part of the defect", "neighbours_in_r²SCAN": "4 As at 2.34 to 2.49 Å", "Bader_charge_in_r²SCAN_e": 0.62, "against": "the line of Ga in the perfect crystal", "shift_eV": {"r²SCAN": -0.58, "HSE06": -0.59, "PBEsol": -0.53}, "agreement_between_methods": "The three methods agree on the sign. They span 0.06 eV, or 11% of their mean size.", "parts_in_r²SCAN_eV": {"initial_state": -0.48, "screening": -0.1}, "alignment_and_images_included_in_r²SCAN_eV": -0.12, "reference_sites_in_r²SCAN": [{"neighbours": "4 As at 2.45 Å", "Bader_charge_e": 0.67}]}], "structure_in_r²SCAN": {"shape": "One As lies between the sites, with 2 Ga at 2.34 to 2.39 Å and 1 As at 2.37 Å. One As lies between the sites, with 2 Ga at 2.34 to 2.38 Å and 1 As at 2.37 Å. A 4-fold site of As is empty, 1.29 Å from the As and 1.30 Å from the As. Those two atoms are 2.37 Å apart.", "largest_force_eV_per_Å": 0.02, "triplet_above_the_closed_shell_at_this_structure_and_k_point_eV": 1.05, "primitive_cell_Å": ["2.8340 -2.8341 0.0000", "-2.8340 0.0000 -2.8340", "2.8340 2.8341 0.0000"], "supercell_matrix": [[3, 6, 3], [3, 0, 3], [3, 0, -3]], "nearest_image_Å": 17}, "run_times": ["r²SCAN relaxation in VASP, with core levels and a triplet's single point (217 atoms): 2,133 s on 16 vCPUs (AMD EPYC).", "r²SCAN relaxation of the perfect cell in VASP, with core levels (216 atoms): 655 s on 16 vCPUs (AMD EPYC).", "r²SCAN single point in VASP, and its Bader charges in critic2, 2 runs (216 to 217 atoms): 812 to 976 s each on 16 vCPUs (AMD EPYC, Intel Xeon).", "r²SCAN single points without a core hole and with each, in VASP, from a semilocal warm-up, 4 runs (216 to 217 atoms): 627 to 1,392 s each on 16 vCPUs (AMD EPYC, Intel Xeon).", "HSE06 single point without a core hole, in VASP, from a semilocal warm-up, 4 runs (216 to 217 atoms): 1,531 to 2,903 s each on 16 vCPUs (AMD EPYC).", "HSE06 single point with a core hole, in VASP, from a semilocal warm-up, 4 runs (216 to 217 atoms): 1,600 to 2,286 s each on 16 vCPUs (AMD EPYC, Intel Xeon).", "PBEsol single points without a core hole and with each, in VASP, from a semilocal warm-up, 4 runs (216 to 217 atoms): 350 to 630 s each on 16 vCPUs (AMD EPYC, Intel Xeon).", "PBEsol single point without a core hole, in VASP, from a semilocal warm-up (216 atoms): 140 s on 16 vCPUs (Intel Xeon)."]}